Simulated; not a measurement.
{"formula": "ThV2Al20", "space_group": "Fd-3m", "property": "Bader charges", "method": {"name": "r²SCAN, with Bader's analysis of the density", "program": "our DFT code", "known_error": "In our tests on over 100 crystals, our DFT code's and VASP's mean charges of an element differed by 0.01 e in the median, and by about 0.3 e at most, in perchlorates, where our DFT code's match a calculation with all the electrons."}, "notes": ["Sites are numbered by element in the order of the structure's list, and are given only where an element's atoms differ by 0.05 e or more.", "A Bader charge is not an oxidation state: in a salt it's usually smaller, and in an alloy it also counts how the atoms share the space.", "Our own script averages the atoms' charges, and gives any maximum of the density on a bond between two like atoms of a non-metal or metalloid to those atoms.", "Electrons between the atoms, as in an electride, count as an atom's unless the density has a maximum there.", "The values leave out spin–orbit coupling."], "values": {"mean_charges_e": {"Th": 1.18, "V": -0.33, "Al": -0.03}, "charges_of_unlike_sites_e": {"Al1": 0.03, "Al2": -0.12, "Al3": 0.01}, "mean_basin_volumes_Å3": {"Th": 23.1, "V": 14.8, "Al": 16.3}}, "structure": {"origin_choice": 2, "cell": {"a": 14.463}, "sites": [["Th", "8a", 0.125, 0.125, 0.125], ["V", "16d", 0.5, 0.5, 0.5], ["Al", "16c", 0, 0, 0], ["Al", "48f", 0.4879, 0.125, 0.125], ["Al", "96g", 0.0585, 0.0585, 0.3262]], "relaxed_in": "r²SCAN", "starting_structure": "a calculated one from the Materials Project"}, "ground_state": {"method": "r²SCAN", "program": "our DFT code", "energy_above_hull_meV_per_atom": 0, "magnetic_order": "none"}, "run_times": {"this_property": ["Our DFT code, r²SCAN single point with Bader charges (46 atoms, 5×5×5 k-mesh): 78 s on 16 vCPUs (AMD EPYC)."]}}